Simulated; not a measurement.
{"title": "CH₃F breaking its C–F bond, on bare MgO(100)", "sort": "an etchant's dissociation", "process": "chemical etching, by neutral molecules or atoms in a vacuum, with no ions, light or solvent", "equation": "the surface + CH₃F(g) → CH₃ (on 1 O) + F (on 1 Mg)", "notation": "A star marks an atom that is bound to the rest of the solid, a dot a dangling bond, and (g) one molecule or atom in the gas.", "surface": "bare MgO(100).", "molecules": ["CH₃F, fluoromethane"], "series": [{"series": "A molecule breaks one of its bonds on a bare surface (the surface: bare MgO(100))", "what_changes": "the etchant", "here": "CH₃F"}, {"series": "A molecule breaks one of its bonds on a bare surface (the etchant: CH₃F)", "what_changes": "the surface and its site", "here": "bare MgO(100)"}], "method": {"slab": "The slab was cut from the bulk crystal, with 3 planes, of which the lowest is held. Its back is bare and relaxed. For this record DFT relaxed all but the 32 held atoms of the slab's 96 (Mg₄₈O₄₈), in a periodic cell of 11.87 by 11.87 Å at 90° (1.41 nm²) that is 20 Å high. The cell's sides and the held atoms' places were set beforehand, with our DFT code, another plane-wave PAW code.", "dft": "Plane-wave PAW DFT in VASP 6.6.1, with a cutoff of 500 eV, the Γ point alone, Gaussian smearing of 0.01 eV and a dipole correction. Each gas is one molecule in a box, at the same cutoff. The PAW datasets are VASP's C_GW_new, F_GW_new, H_GW, Mg and O_GW_new, whose projectors are applied in real space on slabs. Structures were converged on r²SCAN+rVV10's own forces, to 0.03 eV/Å unless a doubt says otherwise, by our optimiser, in which a learned potential only chooses the next point. Each energy is then a single point from a fresh start, with its total moment held at a whole number. Where a closed shell on a slab had orbitals that polarise easily, or a narrow gap, a start with opposed moments was tried too, and a triplet if that won, if the gap was narrow or, in r²SCAN+rVV10, if one atom had filled and empty levels close together. A molecule with a small gap was tried at other total moments. Other methods began from r²SCAN+rVV10's moments, and on a slab kept an open shell's total. The lowest state is given, and that search can miss a lower one. The values in HSE06-D3(BJ), rev-vdW-DF2 and RPBE are such single points on r²SCAN+rVV10's structures, and not those methods' own minima or saddles. RPBE has no dispersion term, so can put a state that dispersion binds, as it does a large adsorbed molecule, far too high. Short launches in RPBE start each run, seed its spins, and print the charges of r²SCAN+rVV10's orbitals, which they then hold still. Their energies and forces, of which VASP can warn, aren't used. HSE06's exact exchange is on VASP's coarser grid (PRECFOCK = Fast), which by an estimate puts about 1% of such cases off by 0.02 to 0.05 eV, or over 10% of a small value.", "search": "Paths were searched with the potential PET-MAD (PET-MAD-S 1.6, learned from r²SCAN without spin), with D3(BJ) added. From 1 choice of reacting atoms it relaxed 109 poses with the bonds half made, tried to climb from 3 of them to saddles, and drove the bonds from 10 other starts, and found 13 paths, repeats included. 3 of the lowest paths were then tried in DFT. The record gives one that runs downhill from the gas if there is one, and otherwise the lowest, preferring those without side reactions. Each saddle has a negative curvature in DFT, and was followed down on both sides. A lower path, or another reaction altogether, may exist. Any barrier between the gas and the path's start wasn't searched for in DFT. Beside those counts, a second search from 21 new starts, with another learned potential, offered DFT one further path. The path that is given came from it. The lowest product was sought from poses of the whole gas, and then by 209 relaxations in another learned potential, with the fragments set down at random sites or as in like cases' products. DFT relaxed 2 of the forms that those searches gave. The times that are listed leave out those searches' runs on the potentials.", "zero_point_terms": "They are harmonic, from the vibrations of 15 atoms at and around the reacting bonds, with all the others held. DFT's are from central differences of 0.03 Å, which soften the turning of an X–H, so that a free H₂'s or HF's reads up to about 200i cm⁻¹. "}, "known_errors": ["This sort of step hasn't been checked against measurements. Where 17 saddles from the same search were set against experiments, mostly for small molecules on silicon and metals, r²SCAN+rVV10's energy from the gas was off by 0.38 eV on average (70% of their mean size), and too low in 16. These checks, and any counts of repeated searches, are from calculations in our DFT code, another code. The quickest 26 of 28 steps that were searched afresh in both codes had the same sort of outcome, though in one a search found only a part of the path. Their r²SCAN+rVV10 barriers and other energies differed by a mean 0.018 eV (under 2%), and by at most 0.05 eV but for two reaction energies (0.13 and 0.28 eV), whose searches probably found different products. The other 2 weren't compared.", "In a random 44 steps with a whole barrier, a harder search from another seed moved that by a mean 0.04 eV (3%), and lowered no highest saddle by over 0.05 eV, but in two it found only a barrier 0.3 or 0.5 eV (5 or 48%) higher. Of eight with a partial or stray path, it lowered one by 1.05 eV (75% of those barriers' mean). Of 11 with no barrier, it gave a saddle in one. ", "Energies are electronic ones, extrapolated to no smearing, with no zero-point, thermal or entropy terms and no spin–orbit coupling. They hold for this slab and coverage, and the slab's size wasn't varied for this case.", "The usual search tries only some starts, at nearby pairs of sites, so for a dissociation it can miss a much easier route, such as an attack from another side or by a farther atom."], "reacting_bonds": {"mechanism_searched": "One C–F bond parts. The halves were drawn towards open atoms of the surface, but are free to end anywhere, or to part further.", "site_and_mechanism": "with F drawn to Mg and C to O", "bonds_to_break": ["F101–C97"], "pairs_that_the_search_drew_together": ["Mg65–F101", "O81–C97"]}, "outcome": "One saddle was found on the path.", "values": [{"quantity": "barrier", "definition": "The energy of the saddle less that of the path's start.", "eV": {"r²SCAN+rVV10": 2.23, "HSE06-D3(BJ)": 2.49, "rev-vdW-DF2": 2.07, "RPBE": 2.2}, "agreement": "The slab's 3 methods with dispersion span 0.42 eV, or 19% of r²SCAN+rVV10's value.", "zero_point_term_to_add_eV": {"r²SCAN+rVV10": -0.06}}, {"quantity": "saddle's energy from the gas", "definition": "The energy of the saddle less that of the reactants apart. It's negative where the saddle lies below the gas's level.", "eV": {"r²SCAN+rVV10": 1.8, "HSE06-D3(BJ)": 2.09, "rev-vdW-DF2": 1.74, "RPBE": 2.26}, "agreement": "The slab's 3 methods with dispersion agree on the sign, and span 0.35 eV, or 19% of r²SCAN+rVV10's value. RPBE, without dispersion, has the same sign as r²SCAN+rVV10.", "zero_point_term_to_add_eV": {"r²SCAN+rVV10": -0.03}}, {"quantity": "reverse barrier", "definition": "The energy of the saddle less that of the path's end.", "eV": {"r²SCAN+rVV10": 2.15, "HSE06-D3(BJ)": 2.46, "rev-vdW-DF2": 1.98, "RPBE": 2.04}, "agreement": "The slab's 3 methods with dispersion span 0.48 eV, or 22% of r²SCAN+rVV10's value.", "zero_point_term_to_add_eV": {"r²SCAN+rVV10": -0.06}}, {"quantity": "largest rise", "definition": "Each method's own largest rise from one state to a later one, between the reactants and the products, among the states that it calculated. In r²SCAN+rVV10 it's from the path's start to the saddle.", "eV": {"r²SCAN+rVV10": 2.23, "HSE06-D3(BJ)": 2.49, "rev-vdW-DF2": 2.07, "RPBE": 2.26}, "agreement": "The slab's 3 methods with dispersion span 0.42 eV, or 19% of r²SCAN+rVV10's value.", "zero_point_term_to_add_eV": {"r²SCAN+rVV10": -0.06}}, {"quantity": "adsorption energy", "definition": "The energy of the path's start less that of the reactants apart. It's negative where the gas binds, before it reacts. Only places near the reacting sites were searched.", "eV": {"r²SCAN+rVV10": -0.43, "HSE06-D3(BJ)": -0.39, "rev-vdW-DF2": -0.33, "RPBE": 0.06}, "agreement": "The slab's 3 methods with dispersion agree on the sign, and span 0.10 eV, or 23% of r²SCAN+rVV10's value. RPBE, without dispersion, has the opposite sign to r²SCAN+rVV10.", "zero_point_term_to_add_eV": {"r²SCAN+rVV10": 0.03}}, {"quantity": "reaction energy", "definition": "The energy of the path's end less that of the reactants apart. It's negative where the step releases energy. The product is the minimum in which this path ends, and may not be the lowest.", "eV": {"r²SCAN+rVV10": -0.35, "HSE06-D3(BJ)": -0.36, "rev-vdW-DF2": -0.24, "RPBE": 0.22}, "agreement": "The slab's 3 methods with dispersion agree on the sign, and span 0.12 eV, or 34% of r²SCAN+rVV10's value. RPBE, without dispersion, has the opposite sign to r²SCAN+rVV10.", "zero_point_term_to_add_eV": {"r²SCAN+rVV10": 0.03}}], "rate_constants": {"about": "log₁₀ of rates in s⁻¹ over one saddle at one site, by harmonic transition-state theory. Each takes its method's energies, and r²SCAN+rVV10's quantum vibrations of the atoms that the zero-point terms cover, with those under 50 cm⁻¹ raised to that. The spread is that of the methods with dispersion. It isn't the whole error, since tunnelling, other paths, anharmonic motion and the other atoms' entropy are left out. None is given where a barrier is too low for the theory, or from a molecule that the method binds by under 3kT. They haven't been checked against measurements, and aren't rates of growth or etching.", "tables": [{"of": "From the gas over the saddle. It's for a free site and an ideal gas at 1 Torr, and holds while adsorbed molecules mostly desorb again. None is given where they would mostly fill the site.", "rates": [{"celsius": 25, "log10_per_second": {"r²SCAN+rVV10": -28.2, "HSE06-D3(BJ)": -33.1, "rev-vdW-DF2": -27.2, "RPBE": -36.0}, "spread_in_decades": 5.9}, {"celsius": 250, "log10_per_second": {"r²SCAN+rVV10": -15.0, "HSE06-D3(BJ)": -17.8, "rev-vdW-DF2": -14.4, "RPBE": -19.5}, "spread_in_decades": 3.4}, {"celsius": 600, "log10_per_second": {"r²SCAN+rVV10": -7.7, "HSE06-D3(BJ)": -9.4, "rev-vdW-DF2": -7.4, "RPBE": -10.4}, "spread_in_decades": 2.0}]}, {"of": "From the path's start over the saddle. The molecule can desorb instead, so this doesn't rank gases by how readily they react.", "rates": [{"celsius": 25, "log10_per_second": {"r²SCAN+rVV10": -24.8, "HSE06-D3(BJ)": -29.2, "rev-vdW-DF2": -22.1, "RPBE": null}, "spread_in_decades": 7.1}, {"celsius": 250, "log10_per_second": {"r²SCAN+rVV10": -9.0, "HSE06-D3(BJ)": -11.5, "rev-vdW-DF2": -7.5, "RPBE": null}, "spread_in_decades": 4.0}, {"celsius": 600, "log10_per_second": {"r²SCAN+rVV10": -0.6, "HSE06-D3(BJ)": -2.1, "rev-vdW-DF2": 0.3, "RPBE": null}, "spread_in_decades": 2.4}]}, {"of": "Backwards from the path's end over the saddle.", "rates": [{"celsius": 25, "log10_per_second": {"r²SCAN+rVV10": -22.8, "HSE06-D3(BJ)": -28.0, "rev-vdW-DF2": -19.9, "RPBE": -21.0}, "spread_in_decades": 8.1}, {"celsius": 250, "log10_per_second": {"r²SCAN+rVV10": -7.4, "HSE06-D3(BJ)": -10.4, "rev-vdW-DF2": -5.8, "RPBE": -6.4}, "spread_in_decades": 4.6}, {"celsius": 600, "log10_per_second": {"r²SCAN+rVV10": 0.8, "HSE06-D3(BJ)": -1.0, "rev-vdW-DF2": 1.8, "RPBE": 1.4}, "spread_in_decades": 2.8}]}]}, "notes": ["A separate search over sites and conformers found no product of this equation alone that lies more than 0.05 eV below this path's."], "states": {"about": "All of these are r²SCAN+rVV10's, unless a key names another method. An atom's number is its place in the cell, and a bonded neighbour is any atom within about 1.3 times the sum of the covalent radii, which at a saddle can be a mere contact. Energies count from the surface before the step, with any arriving gas far away. An imaginary wavenumber is from DFT's curvature along a direction that the optimiser's model gave, so its size is roughly a lower limit. Stiff vibrations are the harmonic ones above 1300 cm⁻¹, of the atoms around the reacting bonds alone. A slab's gap and edges are those of the whole thin slab at its k-points, surface states and underside included, so they aren't the material's own. Where a molecule has no bound empty level, its LUMO is a state of its box. The dipole is the whole cell's, and is positive where its positive end is on top. Bader's charges are from VASP's smooth valence density, in basins that critic2 found, and in tests lay up to 0.23 e from those of our DFT code (about 6% of Si's, and 10% of H's). ", "in_order": [{"state": "the surface before the step", "is": "a minimum", "bonded_neighbours_Å": {"Mg65": "O49 2.07, O84 2.10, O93 2.10, O96 2.10, O81 2.10", "O81": "Mg69 2.10, Mg70 2.10, Mg66 2.10, Mg65 2.10, Mg33 2.12"}, "bader_charges_e": {"Mg65": 1.68, "O81": -1.67}, "gap_eV": {"r²SCAN+rVV10": 4.07, "HSE06-D3(BJ)": 4.86}, "band_edges_from_the_vacuum_eV": {"r²SCAN+rVV10": {"highest_filled": -5.47, "lowest_empty": -1.4}, "HSE06-D3(BJ)": {"highest_filled": -6.12, "lowest_empty": -1.26}}, "dipole_e_Å": -0.02}, {"state": "the arriving gas", "is": "a molecule of CH₃F", "lengths_Å": {"F101–C97": 1.39}, "stiff_vibrations_per_cm": [1467, 1481, 1483, 3018, 3108, 3110], "bonded_neighbours_Å": {"C97": "H100 1.09, H98 1.09, H99 1.09, F101 1.39", "F101": "C97 1.39"}, "bader_charges_e": {"C97": 0.56, "F101": -0.67}, "homo_lumo_gap_eV": {"r²SCAN+rVV10": 8.3, "HSE06-D3(BJ)": 9.04}}, {"state": "the path's start", "is": "a minimum", "energy_eV": -0.43, "lengths_Å": {"F101–C97": 1.41, "Mg65–F101": 2.18, "O81–C97": 3.25}, "stiff_vibrations_per_cm": [1443, 1461, 1493, 3031, 3131, 3145], "bonded_neighbours_Å": {"Mg65": "O96 2.10, O93 2.11, O84 2.12, O81 2.12, O49 2.14, F101 2.18", "O81": "Mg70 2.09, Mg69 2.10, Mg66 2.10, Mg33 2.12, Mg65 2.12", "C97": "H99 1.09, H98 1.09, H100 1.09, F101 1.41", "F101": "C97 1.41, Mg65 2.18"}, "bader_charges_e": {"Mg65": 1.69, "O81": -1.66, "C97": 0.52, "F101": -0.69, "sum over the atoms from the gas": -0.03}, "gap_eV": {"r²SCAN+rVV10": 4.03, "HSE06-D3(BJ)": 4.8}, "dipole_e_Å": 0.26}, {"state": "the saddle", "is": "a saddle", "energy_eV": 1.8, "lengths_Å": {"F101–C97": 2.0, "Mg65–F101": 1.92, "O81–C97": 2.16}, "imaginary_wavenumber_per_cm": 537, "stiff_vibrations_per_cm": [1406, 1508, 3033, 3193, 3260], "bonded_neighbours_Å": {"Mg65": "F101 1.92, O96 2.09, O84 2.14, O93 2.15, O81 2.19, O49 2.25", "O81": "Mg70 2.11, Mg66 2.14, Mg69 2.15, Mg65 2.19, Mg33 2.25", "C97": "H99 1.08, H98 1.08, H100 1.09", "F101": "Mg65 1.92"}, "bader_charges_e": {"Mg65": 1.69, "O81": -1.43, "C97": 0.06, "F101": -0.72, "sum over the atoms from the gas": -0.32}, "gap_eV": {"r²SCAN+rVV10": 2.42, "HSE06-D3(BJ)": 3.5}, "dipole_e_Å": -0.09}, {"state": "the path's end", "is": "a minimum", "energy_eV": -0.35, "lengths_Å": {"F101–C97": 2.79, "Mg65–F101": 1.85, "O81–C97": 1.47}, "stiff_vibrations_per_cm": [1439, 1506, 1512, 2915, 2990, 3008], "bonded_neighbours_Å": {"Mg65": "F101 1.85, O96 2.04, O84 2.16, O93 2.16, O81 2.36, O49 2.44", "O81": "C97 1.47, Mg70 2.15, Mg66 2.22, Mg69 2.22, Mg65 2.36, Mg33 2.56", "C97": "H99 1.10, H100 1.10, H98 1.10, O81 1.47, Mg70 2.56", "F101": "Mg65 1.85"}, "bader_charges_e": {"Mg65": 1.69, "O81": -1.39, "C97": 0.26, "F101": -0.88, "sum over the atoms from the gas": -0.41}, "gap_eV": {"r²SCAN+rVV10": 4.11, "HSE06-D3(BJ)": 4.92}, "dipole_e_Å": -0.55}]}, "structures": {"about": "Positions in Å of the reacting groups and the atoms that hold them, with the vacuum along +z. The minima and saddles are r²SCAN+rVV10's. The slab is periodic in its plane, so two bonded atoms may be printed a cell apart.", "the path's start": "Mg33 13.32 13.34 8.12; O49 11.85 11.86 8.13; Mg65 11.84 11.86 10.27; Mg66 11.84 14.83 10.18; Mg69 14.82 11.86 10.17; Mg70 14.81 14.83 10.18; O81 13.34 13.35 10.24; O84 13.34 10.37 10.24; O93 10.35 13.35 10.22; O96 10.35 10.37 10.22; C97 13.04 11.96 13.16; H98 13.59 11.02 13.04; H99 12.79 12.14 14.20; H100 13.59 12.80 12.72; F101 11.84 11.84 12.45", "the saddle": "Mg33 13.32 13.33 8.09; O49 11.86 11.87 8.14; Mg65 11.82 11.82 10.39; Mg66 11.80 14.84 10.17; Mg69 14.82 11.81 10.19; Mg70 14.86 14.85 10.16; O81 13.35 13.39 10.34; O84 13.36 10.34 10.19; O93 10.34 13.37 10.21; O96 10.35 10.36 10.22; C97 13.36 13.72 12.47; H98 14.30 13.20 12.62; H99 12.67 13.65 13.30; H100 13.44 14.73 12.08; F101 12.24 12.08 12.25", "the path's end": "Mg33 13.31 13.33 8.03; O49 11.87 11.88 8.13; Mg65 11.73 11.74 10.56; Mg66 11.77 14.87 10.20; Mg69 14.86 11.78 10.20; Mg70 14.89 14.90 10.17; O81 13.40 13.41 10.59; O84 13.36 10.37 10.21; O93 10.36 13.37 10.21; O96 10.32 10.33 10.17; C97 13.63 13.65 12.02; H98 14.69 13.46 12.26; H99 12.99 12.98 12.60; H100 13.42 14.70 12.27; F101 11.70 11.68 12.41"}, "run_times": ["search for the step's paths with the learned potential PET-MAD and D3(BJ) (101 atoms): 2,598 s on 16 vCPUs (AMD EPYC).", "starts for a second search with the learned potential PET-MAD and D3(BJ) (101 atoms): 175 s on 8 vCPUs (Intel Xeon).", "searches for saddles and their ends with a learned potential, and not DFT (101 atoms): 18 s on one shared H100.", "single points on a second search's paths with the learned potential PET-MAD and D3(BJ) (101 atoms): 50 s on 4 vCPUs (AMD EPYC).", "r²SCAN+rVV10 relaxation in VASP, with the learned potential PET-MAD choosing the steps (96 atoms): 263 s on 16 vCPUs (Intel Xeon).", "r²SCAN+rVV10 single point in VASP, after a rough start in RPBE, 7 runs (96 to 101 atoms): 166 to 316 s each on 32 vCPUs (AMD EPYC, Intel Xeon).", "r²SCAN+rVV10 relaxation of a molecule in VASP, with the learned potential PET-MAD choosing the steps (5 atoms): 391 s on 8 vCPUs (AMD EPYC).", "r²SCAN+rVV10 single point of a molecule in VASP, after a rough start in RPBE (5 atoms): 122 s on 8 vCPUs (AMD EPYC).", "r²SCAN+rVV10 search for saddles and their ends in VASP, with the learned potential PET-MAD choosing the steps (101 atoms): 7,071 s on 32 vCPUs (AMD EPYC).", "r²SCAN+rVV10 relaxation in VASP, with the learned potential PET-MAD choosing the steps, 3 runs (101 atoms): 243 to 409 s each on 32 vCPUs (AMD EPYC, Intel Xeon).", "rev-vdW-DF2 single point of a molecule in VASP, after a rough start in RPBE (5 atoms): 35 s on 8 vCPUs (AMD EPYC).", "RPBE single point of a molecule in VASP, after a rough start in RPBE (5 atoms): 16 s on 8 vCPUs (AMD EPYC).", "HSE06-D3(BJ) single point of a molecule in VASP, after a rough start in RPBE (5 atoms): 29 s on 8 vCPUs (AMD EPYC).", "rev-vdW-DF2 single point in VASP, after a rough start in RPBE, 4 runs (96 to 101 atoms): 112 to 244 s each on 16 vCPUs (AMD EPYC, Intel Xeon).", "RPBE single point in VASP, after a rough start in RPBE, 4 runs (96 to 101 atoms): 97 to 206 s each on 16 vCPUs (AMD EPYC, Intel Xeon).", "HSE06-D3(BJ) single point in VASP, after a rough start in RPBE, 4 runs (96 to 101 atoms): 163 to 426 s each on 32 vCPUs (AMD EPYC, Intel Xeon).", "r²SCAN+rVV10 force constants by finite differences in VASP, 4 runs (96 to 101 atoms): 2,661 to 4,266 s each on 32 vCPUs (AMD EPYC).", "r²SCAN+rVV10 force constants by finite differences in VASP (5 atoms): 581 s on 8 vCPUs (AMD EPYC)."]}